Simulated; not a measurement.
{"formula": "LiBaB9O15", "space_group": "R-3c", "property": "relaxed structure and ground state", "method": {"name": "revPBE+D3", "program": "dft", "in_general": "The crystal is relaxed with density functional theory in a plane-wave PAW code, using revPBE+D3, with spin. That is revPBE, a GGA functional, with the D3(BJ) correction for dispersion forces. DFT starts from a learned potential's guess (PET-MAD or PET-OMat) where that lies near the starting structure, and from the starting structure too where the guess goes far. A few collinear magnetic orders are tried wherever a moment survives, and the relaxation keeps the starting symmetry unless such an order lowers it. All this is at 0 K, for perfectly ordered crystals, without zero-point energy, spin–orbit coupling or a Hubbard U."}, "values": {"volume_Å3_per_atom": 11.71, "density_g_per_cm3": 2.63, "formation_energy_eV_per_atom": -2.443, "band_gap_eV": 6.01, "least_direct_gap_eV": 6.01, "magnetic_order": "none"}, "structure": {"cell": {"a": 11.103, "c": 17.117}, "sites": [["Li", "6a", 0, 0, 0.25], ["Ba", "6b", 0, 0, 0], ["B", "18e", 0.4298, 0, 0.25], ["B", "36f", 0.0654, 0.2685, 0.1887], ["O", "18e", 0.1719, 0, 0.25], ["O", "36f", 0.0162, 0.269, 0.9729], ["O", "36f", 0.1063, 0.553, 0.7937]], "relaxed_in": "revPBE+D3", "starting_structure": "a measured one from the Crystallography Open Database", "before_relaxation": {"space_group": "R-3c", "cell": {"a": 10.964, "c": 17.033}, "sites": [["Li", "6a", 0, 0, 0.25], ["Ba", "6b", 0, 0, 0], ["B", "18e", 0.4306, 0, 0.25], ["B", "36f", 0.0646, 0.268, 0.1887], ["O", "18e", 0.1716, 0, 0.25], ["O", "36f", 0.016, 0.2688, 0.9725], ["O", "36f", 0.1067, 0.5514, 0.7933]]}}, "measured": ["The calculation began from the structure of COD 4336051 (Wu et al., Inorganic Chemistry, 2013, doi:10.1021/ic4015465)."], "notes_on_the_results": {"notes": ["Relaxed LiBaB₉O₁₅: space group R-3c, 52 atoms in the primitive cell, 11.71 Å³ per atom, 2.63 g/cm³", "Neighbours: Li has 3 O at 1.91 Å [LiO₃ trigonal plane]. Ba has 12 O (6 at 2.94 and 6 at 3.08 Å). B1 has 4 O (2 at 1.47 and 2 at 1.49 Å). B2 has 3 O (2 at 1.36 and 1 at 1.41 Å). O1 has 2 B at 1.41 Å (120° apart) and 1 Li at 1.91 Å. O2 and O3 have 2 B at 1.36 to 1.49 Å (119 to 122° apart) and 1 Ba at 2.94 to 3.08 Å.", "Formation energy: −2.443 eV per atom, from bcc Li (space group Im-3m), bcc Ba (space group Im-3m), α-rhombohedral B (space group R-3m) and O₂ molecules.", "Magnetism: no moments survive from a start with parallel spins.", "Band gap (revPBE+D3): 6.01 eV, direct, at Γ."]}, "run_times": {"this_calculation": ["The learned potential PET-MAD, first guess at the structure, which DFT may not use (52 atoms): 15 s on 4 vCPUs (AMD EPYC).", "revPBE+D3 single point, 2 runs (52 atoms): 8 s (3×3×3 k-mesh, spin-polarised) and 9 s (80 k-points) on 16 vCPUs (AMD EPYC).", "revPBE+D3 relaxation (52 atoms, 3×3×3 k-mesh, 6 steps): 14 s on 16 vCPUs (Intel Xeon).", "revPBE+D3 single point with band energies (52 atoms, 3×3×3 k-mesh, bands at 27 k-points): 17 s on 16 vCPUs (Intel Xeon).", "revPBE+D3 single point with band energies (52 atoms, 3×3×3 k-mesh, bands at 3 k-points): 12 s on 4 vCPUs (AMD EPYC).", "s-dftd3, D3 dispersion energies at several volumes (52 atoms): 1 s on 4 vCPUs (AMD EPYC).", "Together these used 15 vCPU-minutes."]}}